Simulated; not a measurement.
{"formula": "Co4AsP3", "space_group": "Pm", "property": "orbital make-up of the electronic states", "method": {"name": "r²SCAN, with Löwdin's projections of the states", "program": "our DFT code", "known_error": "In our tests on 61 crystals, our DFT code and VASP agreed within 0.05 eV on a centre and 1 point on a share nine times in ten, but another choice of orbitals often changes a share by 10 to 60% of itself, and typically moves a centre by 0.1 eV, or by 0.3 for an early metal's d and 0.7 for a metal's p."}, "notes": ["Our DFT code projects the states on free atoms' orbitals, made orthogonal by Löwdin's method, and our own script averages over energy, so counts and shares are approximate.", "A shell's centre is the mean energy of the middle 80% of its filled states, over all its element's atoms, and its marks are the means around their 10% and 90% points. Its count includes its share of the bonds, so a formally empty shell has one too.", "Energies are from the Fermi level, and states are counted down to −12 eV, or −17 for As 4s, As 4p and P 3p. A shell may have gaps between its marks, so its centre is a mean and needn't be a level. Weight in a distant band can pull a mark far out, and the centre too.", "Densities of states are of both spins, and are converged to about 5%, except beside narrow peaks and in dips. Those at the Fermi level are averaged over about 0.1 eV, so beside a steep edge they take in its tail.", "The rest of the states lies in shells that aren't named, such as most elements' outer s, or in no orbital, as between the atoms. Most metals' empty p shells aren't projected on, so their neighbours' counts and shares take in part of that weight.", "The remaining notes are on the crystal's structure and ground state.", "r²SCAN puts the magnetic metals Cr, Fe and Co too low in energy beside many of their compounds, so one that has been made can seem unstable, most of all where that element is among its competing phases."], "caution": "The crystal's structure or ground state is in some doubt; see the notes after the results.", "values": {"filled_shells": {"Co 3d": {"electrons_per_atom": 8.0, "centre_eV": -2.59, "lower_mark_eV": -5.1, "upper_mark_eV": -1.1}, "As 4s": {"electrons_per_atom": 1.6, "centre_eV": -12.49, "lower_mark_eV": -14.7, "upper_mark_eV": -7.3}, "As 4p": {"electrons_per_atom": 3.5, "centre_eV": -5.22, "lower_mark_eV": -8.9, "upper_mark_eV": -2.4}, "P 3p": {"electrons_per_atom": 3.6, "centre_eV": -5.36, "lower_mark_eV": -8.6, "upper_mark_eV": -2.6}}, "states_at_the_fermi_level_per_eV_per_atom": 0.3, "mean_states_per_eV_per_atom_in_ranges_from_the_fermi_level": {"−1.5 to 0 eV": 0.72, "−0.3 to 0 eV": 0.33, "0 to 0.3 eV": 0.35, "0 to 1.5 eV": 0.53}, "shares_at_the_fermi_level_percent": {"Co 3d": 65, "P 3p": 20, "As 4p": 7, "As 4s": 1, "the rest": 7}, "states_at_the_fermi_level_per_eV_per_atom_of_its_element": {"Co 3d": 0.39, "As 4s": 0.036, "As 4p": 0.16, "P 3p": 0.16}}, "structure": {"cell": {"a": 5.063, "b": 3.306, "c": 5.638, "beta": 90.12}, "sites": [["Co", "1a", 0, 0, 0], ["Co", "1a", 0.4925, 0, 0.0872], ["Co", "1b", -0.0015, 0.5, 0.6137], ["Co", "1b", 0.4841, 0.5, 0.5094], ["As", "1a", 0.8015, 0, 0.3855], ["P", "1a", 0.3, 0, 0.7209], ["P", "1b", 0.1965, 0.5, 0.2153], ["P", "1b", 0.6913, 0.5, 0.8827]], "relaxed_in": "r²SCAN", "starting_structure": "a calculated one from the Open Quantum Materials Database"}, "ground_state": {"method": "r²SCAN", "program": "our DFT code", "energy_above_hull_meV_per_atom": 43, "magnetic_order": "ferromagnetic"}, "notes_on_the_results": {"notes": ["Within 1.5 eV of the Fermi level the density of states, per eV and atom and averaged over about 0.1 eV, is highest (1.75) at −1.45 eV. It stays above half of that from −2.83 to −1.02 eV, which reaches beyond those 1.5 eV. Within 1.5 eV of the Fermi level it is lowest (0.30) at +0.05 eV.", "The remaining notes are on the crystal's structure and ground state.", "DFT often gives a metal weak moments that the real one lacks, so this one's may not be real."]}, "run_times": {"this_property": ["Our DFT code, r²SCAN single point with density of states (8 atoms, 539 k-points, 3,120-point k-mesh for the density of states, spin-polarised): 3.1 min on 16 vCPUs (Intel Xeon)."]}}